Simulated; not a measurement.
{"formula": "RbW3Cl9", "space_group": "P-3", "property": "magnetic ground state among collinear orders", "method": {"name": "r²SCAN+U (U = 3 eV on W)", "program": "dft", "known_error": "On oxides and halides with a U in our tests, it told rightly whether a magnet has a net moment or is an antiferromagnet in 158 of 184, missed measured ordered moments by 0.3 μB on average, and gave an order to 10 of 11 that really have none. Its competing phases and elements may have used any of our builds. Put on one zero, their energies agreed within 0.13 meV per atom in nine of ten, but about one magnetic run in fifty ended in another state."}, "notes": ["The moments are spins alone, and a site's is that within a sphere whose radius is about 0.4 of its atom's shortest bond. That holds only a third to three quarters of a 4d or 5d ion's spin.", "The values with spin–orbit coupling rest on a further run, with no atom moved and the spins started along c. All the others leave it out.", "The gap in r²SCAN+U may be too narrow, but a U on Mo or W can also open a gap in a crystal that is really a metal.", "The magnetic orders were compared without spin–orbit coupling, which is strong on W, and can change which is lowest."], "caution": "Some of these results are doubtful; see the notes after them.", "structure": {"cell": {"a": 9.483, "c": 8.737}, "sites": [["Rb", "2d", "1/3", "2/3", 0.0667], ["W", "6g", 0.0231, 0.2019, 0.6465], ["Cl", "6g", 0.0251, 0.2204, 0.1788], ["Cl", "6g", 0.0446, 0.42, 0.807], ["Cl", "6g", 0.1695, 0.7534, 0.5005]], "relaxed_in": "r²SCAN+U (U = 3 eV on W)", "starting_structure": "a measured one from the Crystallography Open Database"}, "values": {"magnetic_order": "ferrimagnetic", "kind_of_order_is_decided_in_this_method": true, "net_moment_μB_per_formula_unit": 0.0, "site_moments_μB": {"W": [1.6, -1.6, 1.52, -1.52]}, "with_spin_orbit": {"sizes_of_spin_moments_μB": {"W": 1.53}}, "without_it_on_the_same_k_points": {"sizes_of_spin_moments_μB": {"W": 1.57}}, "list_of_orders_from_another_structure_or_filling": [{"order": "the ground state's order (spins opposed in 2/3 of the W–W pairs at 3.14 Å, 1/3 at 4.44 Å, 1/3 at 6.42 Å and 2/3 at 6.44 Å)", "energy_meV_per_magnetic_atom": -431}, {"order": "spins opposed in 2/3 of the W–W pairs at 3.14 Å, none at 4.44 Å, 2/3 at 6.42 Å and 1/3 at 6.44 Å", "energy_meV_per_magnetic_atom": -397}, {"order": "spins opposed in 2/3 of the W–W pairs at 3.14 Å, none at 4.44 Å, none at 6.42 Å and 2/3 at 6.44 Å", "energy_meV_per_magnetic_atom": -397}, {"order": "spins opposed in 2/3 of the W–W pairs at 3.14 Å, none at 4.44 Å, 2/3 at 6.42 Å and 2/3 at 6.44 Å", "energy_meV_per_magnetic_atom": -397}, {"order": "parallel spins (0.7 μB on W)", "energy_meV_per_magnetic_atom": 0}]}, "ground_state": {"method": "r²SCAN+U", "program": "dft", "energy_above_hull_meV_per_atom": 142}, "notes_on_the_results": {"notes": ["By their coarse meshes of k-points, the list's energies can be several meV off.", "The runs in the list of orders had another structure, spin state or filling of the orbitals than the ground state, so their energies don't measure the coupling of its spins.", "Its volume ends 8% larger than in the measured structure from which it began, which is beyond the usual error.", "The lowest calculated mixture of competing phases rests on the fitted energy of W, with which that metal's compounds are usually off by 0.1 eV for each of its atoms, and seldom by over 0.3. Alloys and other metal-rich compounds of W are left out in r²SCAN+U, and one of them might lower the mixture.", "Its opposed W moments are equal, as in an antiferromagnet, and it counts as ferrimagnetic only because the cell that was calculated lacks the symmetry that relates their sites in the structure that is given. Spins are opposed in 2/3 of the W–W pairs at 3.14 Å and in 1/3 at 4.44 Å.", "This is the lowest state found from 27 collinear starts. The list's distances and energies, per W, are from rougher runs with fewer k-points, on one structure close to the final one. With the two compared states relaxed and with the full k-points, this state lies 213 meV per W below parallel spins. The list leaves out further states, from −177 up.", "Parallel spins gain 44 meV per W when they are relaxed from the opposed order's symmetrised structure, with the net moment held at 18 μB in the primitive cell, instead of the 6.0 that they had reached freely. That shifts atoms by up to 0.68 Å, and the gain includes any tilts or other moves that come with it. The comparison of the orders is with that state.", "In its magnetic order, a distortion shifts atoms by up to 0.10 Å, which is averaged out in the structure that is given. Before that averaging, W has 5 Cl (2 at 2.42, 2 at 2.44 and 1 at 2.45 Å).", "The electrons with a U may settle in several states, and this is the lowest that a search found in this cell.", "A U works against bonds between atoms of Mo or W, and favours moments in their place: in our tests with r²SCAN, it removed the pairs of MoO₂'s measured structure, and took the real La₂Mo₂O₇ from 9 to 67 meV per atom above the hull. Here such atoms have moments and lie near enough to bond, so those moments, the structure and any gap may be false, and the crystal may seem more stable than it is."]}}